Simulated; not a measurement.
{"formula": "Sr2CaWO6", "space_group": "P2_1/c", "property": "surface energy and band edges", "of": {"face": "(0 0 1)", "terminations": ["O, with 2 Sr at 0.19 Å beneath it as cut", "2 O, with CaW at 0.36 Å beneath it as cut"]}, "method": {"name": "r²SCAN on a slab, with HSE06 for the band edges that are marked so", "program": "dft", "known_error": "In our tests on ten faces, ionisation energies were on average 0.4 eV off in HSE06 and 0.8 in r²SCAN, and up to 1.1 and 1.7 too low (MgO), and seven faces' affinities 0.3 and 0.4 eV off on average, and up to 0.9 and 1.2; the surface energy is untested."}, "notes": ["The band edges are the crystal's own, and leave out the face's states in the gap, which either side may hold.", "The cut breaks 17.7 Sr–O (2.52 to 2.91 Å), 3.0 Ca–O (2.29 Å) and 3.0 W–O (1.92 Å) bonds per nm², for the two new faces together.", "The slab's two sides differ, so its energy and stress are their means, and any pair of numbers is in the order of the terminations.", "The slab is bare and stoichiometric. A learned potential (PET-OMat) chose its cut and starting positions, from which r²SCAN relaxed it, with its middle held. A reconstruction may have been missed.", "The values leave out spin–orbit coupling.", "The remaining notes are on the crystal's structure and ground state.", "In a wide-gap oxide of Ti, V, Nb, Ta, Mo or W, the gap in r²SCAN is typically 0 to 15% below the measured edge of absorption, by our tests."], "values": {"mean_surface_energy_J_per_m2": 1.1, "ionisation_energy_eV": [4.83, 6.12], "electron_affinity_eV": [1.24, 2.52], "ionisation_energy_hse06_eV": [5.55, 6.83], "electron_affinity_hse06_eV": [0.9, 2.18], "filled_surface_states_above_valence_top_eV": 0.65, "mean_tensile_surface_stress_averaged_over_directions_N_per_m": 0.9, "outer_atoms_move_out_from_slab_middle_A": [{"O": -0.02}, {"O": {"least": -0.42, "greatest": 0.28}}]}, "structure": {"cell": {"a": 5.759, "b": 5.876, "c": 10.026, "beta": 125.22}, "sites": [["Sr", "4e", 0.2391, 0.0426, 0.7485], ["Ca", "2a", 0, 0, 0], ["W", "2d", 0.5, 0, 0.5], ["O", "4e", 0.1918, 0.1874, 0.4602], ["O", "4e", 0.2691, 0.7325, 0.4524], ["O", "4e", 0.3557, 0.0271, 0.2733]], "relaxed_in": "r²SCAN", "starting_structure": "a measured one from the Crystallography Open Database", "slab": {"atoms": 60, "thickness_A": 24.6, "surface_cell": {"a": 5.76, "b": 5.88, "gamma": 90.0}}}, "ground_state": {"method": "r²SCAN", "program": "dft", "energy_above_hull_meV_per_atom": 0, "magnetic_order": "none"}, "run_times": {"this_property": ["The learned potential PET-OMat, first guess at the structure, which DFT may not use (20 atoms): 10 s on 4 vCPUs (Intel Xeon).", "The learned potential PET-OMat, screening and relaxations of candidate slabs, 3 runs (at most 128 atoms): from 3.6 min (1 face) to 17 min (14 faces) on 16 vCPUs (AMD EPYC), summing to 24 min.", "r²SCAN relaxation in a fixed cell, 7 runs (cell with vacuum): from 31 s (40 atoms, 6 k-points, 8 steps) to 51 s (60 atoms, 6 k-points, 8 steps) on 16 vCPUs (AMD EPYC), summing to 4.9 min.", "r²SCAN single point, 9 runs (cell with vacuum): from 23 s (40 atoms, 9 k-points) to 50 s (60 atoms, 16 k-points) on 16 vCPUs (AMD EPYC), summing to 4.8 min.", "r²SCAN single point, 5 runs: from 17 s (20 atoms, 60 k-points) to 57 s (40 atoms, 6 k-points, cell with vacuum) on 4 vCPUs (AMD EPYC), summing to 2.8 min.", "r²SCAN single point with band energies, 3 runs (60 atoms, cell with vacuum): from 83 s (12 k-points, bands at 22 k-points) to 2.0 min (16 k-points, bands at 38 k-points) on 16 vCPUs (AMD EPYC), summing to 4.8 min.", "r²SCAN single point with band energies, 2 runs (20 atoms, 24 k-points, bands at 1 k-point): 14 s each on 4 vCPUs (AMD EPYC).", "HSE06 single point with band energies (20 atoms, 24 k-points, bands at 5 k-points): 25 s on 16 vCPUs (AMD EPYC).", "HSE06 single point, 3 runs (40 atoms, cell with vacuum): from 10 min to 13 min (both of those: 6 k-points) on 16 vCPUs (AMD EPYC), summing to 34 min.", "Together these used 20 vCPU-hours.", "These runs were for 4 cuts of its faces together."]}}